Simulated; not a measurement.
{"formula": "Cs2BaBe2F8", "space_group": "R-3m", "property": "orbital make-up of the electronic states", "method": {"name": "r²SCAN, with Löwdin's projections of the states", "program": "our DFT code", "known_error": "In our tests on 61 crystals, our DFT code and VASP agreed within 0.05 eV on a centre and 1 point on a share nine times in ten, but another choice of orbitals often changes a share by 10 to 60% of itself, and typically moves a centre by 0.1 eV, or by 0.3 for an early metal's d and 0.7 for a metal's p."}, "notes": ["Our DFT code projects the states on free atoms' orbitals, made orthogonal by Löwdin's method, and our own script averages over energy, so counts and shares are approximate.", "A shell's centre is the mean energy of the middle 80% of its filled states, over all its element's atoms, and its marks are the means around their 10% and 90% points. Its count includes its share of the bonds, so a formally empty shell has one too.", "What a shell has below the lowest energy that is counted, as in the 2s bands of N, O and F, is left out, so its count can be short.", "Energies are from the valence-band top, and states are counted down to −12 eV, or −17 for Cs 5p and Ba 5p. A shell may have gaps between its marks, so its centre is a mean and needn't be a level. Weight in a distant band can pull a mark far out, and the centre too.", "The shares of the highest filled and the lowest empty state are means over any states that are degenerate with them. Those within 0.3 eV can differ, since a flatter band nearby can outweigh that state.", "The empty d shell of Ba is projected on for the shares, and not for the counts.", "The empty d shell of Cs isn't projected on, so the other atoms' shares take in part of that weight.", "The d shell of Ba is wide enough to take in part of the neighbours' states, so its weight in the filled states can be too high.", "These states are calculated without spin–orbit coupling, which would split Ba 5p and Cs 5p.", "The remaining notes are on the crystal's structure and ground state.", "The gap of a halide in r²SCAN is typically 25 to 35% too narrow, by our tests."], "caution": "Some of these results are doubtful; see the notes after them.", "structure": {"cell": {"a": 5.693, "c": 23.122}, "sites": [["Cs", "6c", 0, 0, 0.2046], ["Ba", "3a", 0, 0, 0], ["Be", "6c", 0, 0, 0.397], ["F", "6c", 0, 0, 0.3305], ["F", "18h", 0.1494, 0.8506, 0.5805]], "relaxed_in": "r²SCAN", "starting_structure": "a calculated one, made by putting other elements into a structure from the Materials Project or the Crystallography Open Database and relaxing it with the learned potential PET-OMat"}, "values": {"filled_shells": {"Cs 5p": {"electrons_per_atom": 5.9, "centre_eV": -4.18, "lower_mark_eV": -4.8, "upper_mark_eV": -2.3}, "Ba 5p": {"electrons_per_atom": 5.9, "centre_eV": -8.44, "lower_mark_eV": -8.5, "upper_mark_eV": -7.7}, "F 2p": {"electrons_per_atom": 5.7, "centre_eV": -1.09, "lower_mark_eV": -2.7, "upper_mark_eV": -0.1}}, "shares_within_0.3_eV_of_the_valence_band_top_percent": {"F 2p": 98, "the rest": 2}, "shares_within_0.3_eV_of_the_conduction_band_bottom_percent": {"Ba 5d": 12, "F 2p": 1, "the rest": 87}, "shares_of_the_highest_filled_state_percent": {"F 2p": 99, "the rest": 1}, "shares_of_the_lowest_empty_state_percent": {"Ba 5d": 10, "the rest": 90}}, "ground_state": {"method": "r²SCAN", "program": "our DFT code", "energy_above_hull_meV_per_atom": 22, "magnetic_order": "none"}, "notes_on_the_results": {"notes": ["The highest energy at which Cs 5p holds most of the states is −3.58 eV, and the next band begins 0.35 eV above that. The highest energy at which Ba 5p holds most of the states is −8.38 eV, and the next band begins 3.50 eV above that.", "The rest of the states lies in shells that aren't named, such as most elements' outer s, or in no orbital, as between the atoms. At the conduction-band bottom it is so large that the named shells are a poor description. Most metals' empty p shells aren't projected on, so their neighbours' counts and shares take in part of that weight."]}, "run_times": {"this_property": ["Our DFT code, r²SCAN single point with density of states, 2 runs (13 atoms, 5×5×5 k-mesh, 12×12×12 k-mesh for the density of states): 23 to 27 s each on 16 vCPUs (Intel Xeon).", "Of these, the runs added for the analysis of the shells (methods run: r²SCAN) used 6.1 vCPU-minutes.", "Of these, the runs added for the analysis of the band edges (methods run: r²SCAN) used 7.2 vCPU-minutes.", "A calculation may also rest on runs that weren't added for it."]}}